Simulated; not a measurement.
{"material": "amorphous La₈₀Al₁₃Hf₇ oxide", "family": "amorphous high-κ oxides", "design": {"base": "La", "second": "Hf", "second_percent": 7, "third": "Al", "third_percent": 13, "fourth": null, "fourth_percent": 0, "nitrogen": 0}, "nominal_atomic_percent": {"Al": 5.13, "Hf": 2.76, "La": 31.56, "O": 60.55}, "method": "One cell of this glass, which learned potentials quenched from the melt and DFT then relaxed. One cell's values scatter about the glass's. Springs kept the hot anions from pairing. So fast a quench leaves more disorder than a real glass has, and the composition may really crystallise or unmix. VASP then calculated the cells in r²SCAN+rVV10 at one k-point, without spin. A cell counts as relaxed if no force is over 0.15 eV/Å. A learned potential proposes how the ions follow a strain or a field, and directions in which it slides are pinned. That can leave one cell's modulus a fifth too high. The moduli are Voigt's averages, an upper bound. Neighbours are counted within 1.32 times the cation's usual distance to its three nearest anions, and their means are over the cations. The mean bond length averages each kind of bond's median. The formation energy is from the elements' crystals and molecules, whose runs had their own cutoff and k-meshes, with no correction. The electrons' responses are plain r²SCAN's. The spectrum is of independent electrons on a finer mesh, with the empty bands raised by HSE06's shift. Tauc's line is fitted where α is 30,000 to 200,000 per cm, and no gap is given where it ends well below the cells' lowest transitions. The index is at 633 nm, from ε∞ in a finite field, with that spectrum's dispersion.", "check_against_measurements": {"summary": "Against measurements on dense films and bulk glasses of oxides and oxynitrides, this method's mean error, and its root-mean-square error in a change, were: density 1% low and 5% (45 cases); Young's modulus 18% low and 21% (29 cases); index 1% high and 3% (34 cases); dielectric constant κ 3% low and 37% (76 cases); Tauc gap 13% low and 23% (31 cases, and 1 with no value). Over amorphous materials of all sorts, they were 1% high and 2% for 50 bond lengths, and 1% high and 13% for 53 coordination numbers. No formation energy or thermal conductivity was compared.", "properties": {"density": {"bar": "met", "least_change_taken_as_resolved": "12%"}, "Young's modulus": {"bar": "missed, with an error in a change of 21% (23% among films), against a bar of 11% and 64% for predicting no change", "least_change_taken_as_resolved": "26%"}, "refractive index": {"bar": "missed, with an error in a change of 4.1% among films, against a bar of 3.5% and 19% for predicting no change", "least_change_taken_as_resolved": "7%"}, "dielectric constant κ": {"bar": "missed, with an error in a change of 37% (45% among films), against a bar of 15% and 90% for predicting no change", "least_change_taken_as_resolved": "57%"}, "Tauc gap": {"bar": "missed, with an error in a change of 23%, against a bar of 9% and 39% for predicting no change", "least_change_taken_as_resolved": "26%"}, "mean bond length": {"bar": "missed, with an error in a change of 2.7% among films, against a bar of 2% and 22% for predicting no change", "least_change_taken_as_resolved": "4%"}, "mean coordination number": {"bar": "missed, with an error in a change of 13% (15% among films), against a bar of 10% and 69% for predicting no change", "least_change_taken_as_resolved": "17%"}}}, "known_limit": "In the comparison with measurements, five of nine films with much La or Zr had a calculated κ of 1.6 to 1.8 times the measured one, though two of LaLuO₃ had a third too little. So a rise in κ that comes from adding either may not be real.", "atoms_in_the_cell": {"Al": 5, "Hf": 3, "La": 31, "O": 60}, "density_g_per_cm3": 6.275, "youngs_modulus_gpa": 89.558, "mean_coordination": 6.256, "mean_bond_length_angstrom": 2.38, "formation_energy_ev_per_atom": -3.647, "bulk_modulus_gpa": 82.621, "shear_modulus_gpa": 33.941, "failures": [], "structure_from_the_learned_potential": {"cubic_cell_side_angstrom": 11.657, "positions_angstrom": {"Al": [[1.194, 10.14, 8.81], [3.224, 6.37, 3.933], [5.85, 3.425, 9.153], [8.479, 8.107, 3.314], [3.836, 2.377, 11.19]], "Hf": [[9.433, 4.602, 2.144], [1.784, 9.174, 2.942], [10.45, 2.111, 4.786]], "La": [[6.761, 9.808, 1.202], [7.588, 0.938, 7.241], [5.018, 6.36, 7.639], [11.13, 7.131, 8.403], [10.37, 4.149, 10.59], [9.785, 10.247, 10.05], [3.98, 7.135, 0.218], [7.748, 1.392, 11.256], [11.235, 1.819, 8.348], [5.617, 10.459, 5.16], [10.23, 10.729, 2.63], [4.769, 3.151, 5.291], [5.736, 4.355, 1.047], [1.256, 4.02, 2.493], [0.189, 1.345, 0.38], [4.073, 0.863, 2.097], [11.136, 6.9, 4.518], [1.557, 4.571, 6.203], [6.224, 6.18, 3.854], [8.483, 4.647, 7.019], [2.105, 4.665, 9.833], [11.15, 7.484, 0.585], [7.504, 1.677, 3.225], [2.547, 8.919, 6.329], [7.757, 6.68, 10.588], [7.957, 8.149, 6.648], [1.764, 0.767, 4.663], [2.255, 10.262, 11.427], [10.369, 10.491, 6.229], [3.374, 0.785, 8.007], [5.46, 9.694, 9.146]], "O": [[8.594, 6.316, 3.258], [6.206, 1.312, 5.247], [11.536, 1.14, 3.104], [4.56, 9.4, 11.446], [5.481, 0.039, 8.062], [9.508, 2.608, 6.594], [3.425, 11.209, 5.856], [4.105, 5.954, 2.48], [1.014, 10.078, 4.598], [10.904, 3.407, 1.258], [11.152, 5.669, 2.505], [11.586, 8.517, 2.714], [9.979, 1.598, 10.589], [5.362, 2.021, 0.431], [1.64, 5.705, 3.992], [8.829, 8.887, 1.799], [11.3, 10.749, 0.504], [9.827, 6.406, 6.414], [0.581, 9.608, 7.314], [3.315, 3.92, 0.248], [6.819, 8.482, 3.809], [3.608, 6.508, 9.571], [9.656, 0.071, 8.121], [4.043, 5.639, 5.343], [9.684, 8.897, 7.96], [6.153, 4.691, 10.346], [7.244, 2.35, 9.159], [9.192, 5.462, 9.031], [0.77, 2.886, 10.425], [6.886, 6.127, 6.037], [7.934, 3.329, 1.234], [1.109, 6.908, 6.541], [8.3, 0.117, 1.586], [9.213, 0.501, 4.494], [5.766, 3.993, 7.477], [0.989, 0.158, 9.272], [5.775, 11.243, 2.845], [9.182, 3.357, 3.801], [6.682, 7.67, 8.723], [0.361, 5.907, 10.656], [6.204, 6.896, 0.792], [2.074, 8.304, 1.058], [9.359, 5.659, 0.403], [3.117, 8.139, 4.044], [3.108, 2.427, 3.457], [0.404, 3.38, 4.631], [4.22, 2.667, 9.503], [2.806, 2.487, 6.492], [11.637, 0.932, 6.125], [0.35, 4.318, 8.114], [2.376, 10.925, 2.213], [4.919, 8.645, 6.779], [0.582, 9.078, 10.049], [7.567, 10.409, 6.384], [2.843, 0.996, 11.645], [9.525, 8.77, 4.585], [7.373, 10.602, 10.655], [9.646, 8.056, 10.602], [2.983, 10.079, 8.789], [6.067, 3.772, 3.409]]}}, "structure_relaxed_by_dft": {"cubic_cell_side_angstrom": 11.625, "positions_angstrom": {"Al": [[1.201, 10.091, 8.818], [3.212, 6.37, 3.926], [5.822, 3.43, 9.124], [8.457, 8.073, 3.292], [3.822, 2.36, 11.159]], "Hf": [[9.428, 4.586, 2.136], [1.778, 9.151, 2.942], [10.413, 2.103, 4.757]], "La": [[6.74, 9.767, 1.176], [7.568, 0.951, 7.221], [5.011, 6.339, 7.623], [11.104, 7.09, 8.39], [10.367, 4.142, 10.568], [9.798, 10.231, 10.019], [3.986, 7.105, 0.191], [7.732, 1.391, 11.207], [11.203, 1.808, 8.328], [5.601, 10.424, 5.124], [10.194, 10.683, 2.618], [4.743, 3.15, 5.291], [5.713, 4.34, 1.045], [1.292, 4.041, 2.46], [0.205, 1.323, 0.374], [4.064, 0.882, 2.1], [11.107, 6.878, 4.498], [1.512, 4.557, 6.185], [6.198, 6.166, 3.836], [8.453, 4.62, 7.014], [2.121, 4.626, 9.788], [11.146, 7.486, 0.561], [7.476, 1.675, 3.203], [2.543, 8.893, 6.321], [7.743, 6.668, 10.582], [7.94, 8.115, 6.621], [1.746, 0.761, 4.649], [2.292, 10.216, 11.402], [10.355, 10.462, 6.204], [3.34, 0.801, 8.014], [5.485, 9.693, 9.094]], "O": [[8.571, 6.287, 3.244], [6.172, 1.308, 5.219], [11.493, 1.127, 3.106], [4.58, 9.369, 11.402], [5.453, 0.119, 8.1], [9.477, 2.609, 6.572], [3.422, 11.182, 5.833], [4.071, 5.929, 2.466], [0.968, 10.031, 4.591], [10.894, 3.389, 1.251], [11.131, 5.658, 2.487], [11.556, 8.487, 2.688], [9.961, 1.587, 10.565], [5.36, 2.01, 0.405], [1.628, 5.72, 3.977], [8.801, 8.841, 1.771], [11.27, 10.693, 0.502], [9.816, 6.357, 6.385], [0.602, 9.632, 7.303], [3.277, 3.883, 0.274], [6.807, 8.458, 3.819], [3.588, 6.489, 9.521], [9.609, 0.08, 8.094], [4.029, 5.631, 5.332], [9.682, 8.864, 7.913], [6.075, 4.725, 10.298], [7.251, 2.401, 9.133], [9.147, 5.447, 9.022], [0.815, 2.84, 10.36], [6.861, 6.092, 6.004], [7.913, 3.328, 1.207], [1.129, 6.9, 6.548], [8.284, 0.12, 1.567], [9.172, 0.489, 4.498], [5.728, 3.966, 7.438], [0.919, 0.115, 9.322], [5.746, 11.196, 2.8], [9.135, 3.343, 3.783], [6.671, 7.641, 8.698], [0.408, 5.849, 10.683], [6.197, 6.897, 0.83], [2.107, 8.267, 1.078], [9.335, 5.644, 0.399], [3.129, 8.139, 4.037], [3.071, 2.433, 3.455], [0.361, 3.407, 4.595], [4.188, 2.681, 9.473], [2.77, 2.507, 6.513], [11.604, 0.953, 6.113], [0.311, 4.33, 8.106], [2.372, 10.911, 2.237], [4.904, 8.617, 6.758], [0.609, 8.992, 10.031], [7.487, 10.373, 6.433], [2.852, 0.964, 11.597], [9.498, 8.749, 4.563], [7.366, 10.574, 10.603], [9.622, 8.04, 10.549], [2.99, 10.071, 8.806], [6.019, 3.74, 3.382]]}}, "run_times": ["melt and quench on the learned potential PET-MAD-S 1.6 (with VASP's single points, to correct its pressure), 6 runs (96 to 99 atoms): 6,601 to 13,458 s each on 4 vCPUs (AMD EPYC).", "r²SCAN+rVV10 relaxation in VASP, 6 runs (96 to 99 atoms): 644 to 2,535 s each on 16 vCPUs (AMD EPYC, Intel Xeon).", "r²SCAN response to a field in VASP, 4 runs (96 to 99 atoms): 1,674 to 3,567 s each on 16 vCPUs (AMD EPYC, Intel Xeon).", "r²SCAN+rVV10 force constants in VASP, 4 runs (96 to 99 atoms): 816 to 1,522 s each on 16 vCPUs (Intel Xeon).", "r²SCAN+rVV10 elastic constants in VASP, 6 runs (96 to 99 atoms): 1,346 to 3,901 s each on 16 vCPUs (AMD EPYC, Intel Xeon).", "HSE06 levels in VASP, 4 runs (96 to 99 atoms): 327 to 463 s each on 16 vCPUs (AMD EPYC, Intel Xeon).", "r²SCAN optical spectrum in VASP, 4 runs (96 to 99 atoms): 1,166 to 1,642 s each on 16 vCPUs (AMD EPYC, Intel Xeon)."]}